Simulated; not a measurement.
{"formula": "Cu3TaSe2S2", "space_group": "Cmm2", "property": "Seebeck coefficient against doping and temperature", "of": {"carriers": "electrons"}, "method": {"name": "Boltzmann equation at a constant relaxation time, on r²SCAN's bands with spin–orbit coupling", "program": "The DFT code and BoltzTraP2 26.3.1", "known_error": "In our only tests with gaps over 1 eV in r²SCAN, on three oxides and TiCoSb, whose gaps reach 2.2 eV, it fell short of all 14 measured coefficients, typically by a third."}, "notes": ["BoltzTraP2 interpolated the bands from 320 k-points that symmetry leaves distinct, and misses further points near the edges by about 1 meV.", "Each mass is that of one parabolic band with as many electrons and the same conductivity or Seebeck coefficient.", "The values without an axis are for grains of all orientations side by side.", "While one sign of carrier conducts, the coefficient depends on how the relaxation time changes with energy, and not on its length. The second set of values has scattering in proportion to the density of states, which in doped crystals missed measurements by more, nearly always falling short, and sometimes had the wrong sign.", "The highest power factor is sought among the dopings of 10¹⁷ to 10²¹ per cm³ that give the coefficient the carriers' own sign, and leave the Fermi level within 0.5 eV of the gap.", "Doping only moves the Fermi level in the static crystal's bands, which is crude at 10²¹ per cm³. Phonon drag and polarons are left out, and whether the crystal can be so doped or so heated isn't calculated.", "The remaining notes are on the crystal's structure and ground state.", "r²SCAN puts Cu's and Ag's filled d levels too high, so such a compound's gap is typically 0.6 to 1.1 eV too narrow, and can close."], "caution": "Some of these results are doubtful; see the notes after them.", "structure": {"cell": {"a": 7.772, "b": 8.015, "c": 5.574}, "sites": [["Cu", "2a", 0, 0, 0], ["Cu", "4c", 0.25, 0.25, 0.4826], ["Ta", "2a", 0, 0, 0.4961], ["Se", "4d", 0.258, 0, 0.7446], ["S", "4e", 0, 0.2335, 0.2534]], "relaxed_in": "r²SCAN", "starting_structure": "a calculated one from the Materials Project"}, "values": {"net_doping_per_cm3": [1e+18, 1e+19, 1e+20, 1e+21], "seebeck_coefficient_microvolt_per_K": {"300 K": [-630, -432, -240, -80], "600 K": [-710, -512, -315, -126], "900 K": [-748, -549, -351, -156]}, "seebeck_coefficient_with_scattering_by_density_of_states_microvolt_per_K": {"300 K": [-558, -362, -183, -48], "600 K": [-657, -459, -264, -87], "900 K": [-702, -504, -307, -116]}, "seebeck_coefficient_by_axis_microvolt_per_K": {"a": {"300 K": [-623, -425, -234, -80], "600 K": [-707, -509, -312, -125], "900 K": [-746, -547, -349, -154]}, "b": {"300 K": [-625, -428, -237, -79], "600 K": [-708, -509, -312, -124], "900 K": [-746, -548, -350, -155]}, "c": {"300 K": [-645, -447, -251, -83], "600 K": [-717, -518, -320, -128], "900 K": [-752, -553, -355, -158]}}, "conductivity_over_relaxation_time_1e18_per_ohm_m_s": {"300 K": [0.021, 0.21, 2.1, 20], "600 K": [0.019, 0.19, 1.9, 17], "900 K": [0.016, 0.16, 1.6, 14]}, "conductivity_over_relaxation_time_by_axis_1e18_per_ohm_m_s": {"a": {"300 K": [0.025, 0.25, 2.4, 22], "600 K": [0.022, 0.22, 2.2, 19], "900 K": [0.018, 0.18, 1.8, 16]}, "b": {"300 K": [0.02, 0.2, 2.0, 19], "600 K": [0.018, 0.18, 1.8, 16], "900 K": [0.015, 0.15, 1.5, 13]}, "c": {"300 K": [0.018, 0.18, 1.9, 19], "600 K": [0.018, 0.18, 1.8, 17], "900 K": [0.016, 0.15, 1.5, 14]}}, "undoped_seebeck_coefficient_microvolt_per_K": {"900 K": 147}, "undoped_seebeck_coefficient_with_scattering_by_density_of_states_microvolt_per_K": {"900 K": 388}, "undoped_seebeck_coefficient_by_axis_microvolt_per_K": {"a": {"900 K": 87}, "b": {"900 K": 220}, "c": {"900 K": 136}}, "undoped_conductivity_over_relaxation_time_1e18_per_ohm_m_s": {"900 K": 0.00012}, "undoped_conductivity_over_relaxation_time_by_axis_1e18_per_ohm_m_s": {"a": {"900 K": 0.00012}, "b": {"900 K": 0.00012}, "c": {"900 K": 0.00011}}, "undoped_carriers_of_each_sign_per_cm3": {"900 K": 3100000000000000.0}, "fermi_level_above_the_conduction_band_bottom_eV": {"300 K": [-0.12, -0.06, 0.01, 0.12], "600 K": [-0.3, -0.18, -0.05, 0.1], "900 K": [-0.5, -0.32, -0.14, 0.07]}, "conductivity_mass_in_electron_masses": {"300 K": [1.3, 1.3, 1.3, 1.4], "600 K": [1.4, 1.5, 1.5, 1.6], "900 K": [1.7, 1.7, 1.8, 2.0]}, "seebeck_mass_in_electron_masses": {"300 K": [2.9, 2.9, 2.9, 2.8], "600 K": [2.7, 2.7, 2.7, 2.4], "900 K": [2.4, 2.4, 2.4, 2.1]}, "highest_power_factor_over_relaxation_time_1e10_W_per_m_K2_s": {"300 K": 16, "600 K": 30, "900 K": 36}, "doping_at_that_power_factor_per_cm3": {"300 K": 4e+20, "600 K": 6e+20, "900 K": 7e+20}, "seebeck_coefficient_at_that_power_factor_microvolt_per_K": {"300 K": -140, "600 K": -172, "900 K": -185}, "gap_of_these_bands_eV": 1.85}, "ground_state": {"method": "r²SCAN", "program": "dft", "energy_above_hull_meV_per_atom": 0, "magnetic_order": "none"}, "notes_on_the_results": {"notes": ["The bands have a gap of 1.85 eV, against a gap of 1.88 eV without spin–orbit coupling.", "Within 0.3 eV of their bottom, the conduction bands have minima at the zone-boundary point k = (0, 0, 0.5) (one valley) and at the zone-boundary point k = (0.5, 0.5, 0) (2 valleys, 0.02 eV higher). Here k is in the reciprocal axes of the conventional cell. Valleys with a barrier of under 15 meV between them count as one.", "The undoped values hang on the gap, and the coefficient above all on the assumption that electrons and holes have the same relaxation time. At 900 K they hold only for a perfect crystal, since a real one's defects can outnumber so few carriers. At 900 K the coefficient can be tens of μV/K off, since the sums count no state over 18 kT from the Fermi level. At 300 and 600 K the gap is too wide for the sums to give them."]}, "run_times": {"this_property": ["r²SCAN+SOC single point with band energies, 3 runs (8 atoms, 48 k-points): from 17 s (bands at 48 k-points) to 50 s (bands at 243 k-points) on 16 vCPUs (AMD EPYC), summing to 88 s.", "BoltzTraP2, band interpolation and Boltzmann transport (8 atoms, 20 bands, 320 irreducible k-points): 6 s on 4 vCPUs (AMD EPYC).", "BoltzTraP2, band interpolation and search for valleys (8 atoms, 20 bands, 320 irreducible k-points): 3 s on 4 vCPUs (AMD EPYC).", "Together these used 24 vCPU-minutes."]}}